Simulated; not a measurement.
{"formula": "SrRh2Sn2", "space_group": "I4/mmm", "property": "Mössbauer parameters", "of": {"nucleus": "119Sn"}, "method": {"name": "r²SCAN", "program": "dft", "known_error": "In our tests its isomer shifts missed 27 measured ones by 0.12 mm/s on average, and its splittings were typically a quarter off, and too large for tin(II)."}, "notes": ["The parameters are for atoms at rest. Velocities are for the γ ray of 23.87 keV. The splitting has the sign of eQVzz, for the excited level's tabulated quadrupole moment Q of −132 mb (Stone, IAEA, INDC(NDS)-0833, 2021).", "The isomer shift is against CaSnO₃ or SnO₂, from the density at the nucleus by a straight line that is fitted to the measured shifts of 27 sites. How well it ranks similar crystals hasn't been tested.", "Spin–orbit coupling is left out, which can move the gradients at and beside Sn. In our tests it moved some heavy elements' by next to nothing, and Bi's in Bi₂Se₃ by over half."], "values": {"sites": {"Sn": {"isomer_shift_mm_per_s": 1.8, "quadrupole_splitting_mm_per_s": -0.69, "Vzz_1e21_V_per_m2": 8.32, "asymmetry": 0, "Vzz_axis": "along c"}}}, "structure": {"cell": {"a": 4.434, "c": 11.542}, "sites": [["Sr", "2a", 0, 0, 0], ["Rh", "4d", 0, 0.5, 0.25], ["Sn", "4e", 0, 0, 0.3677]], "relaxed_in": "r²SCAN", "starting_structure": "a calculated one from the Open Quantum Materials Database"}, "ground_state": {"method": "r²SCAN", "program": "dft", "energy_above_hull_meV_per_atom": 7, "magnetic_order": "none"}, "notes_on_the_results": {"notes": ["By Löwdin's projections, Sn's valence shell holds 1.33 s and 2.77 p electrons, of which the p orbital along the axis of Vzz holds 0.86 electrons, and the two across it 0.95 each on average. These counts move charge from anions to cations, so they compare only between sites with like neighbours, and to about 0.03 electron. In our tests an imbalance of under 0.2 electron followed the gradient poorly. In a few test crystals an s electron was worth about +3.6 mm/s of shift, and a p electron −0.4.", "The remaining notes are on the crystal's structure and ground state.", "The crystal lies 7 meV per atom above another structure of this formula, one from OQMD in space group P4/nmm."]}, "run_times": {"this_property": ["r²SCAN single point with electric field gradients (5 atoms, 4,000 k-points): 12 s on 16 vCPUs (Intel Xeon).", "r²SCAN single point with electric field gradients (5 atoms, 1,600 k-points): 17 s on 4 vCPUs (Intel Xeon).", "r²SCAN single point (5 atoms, 864 k-points): 17 s on 4 vCPUs (AMD EPYC).", "Together these used 5.5 vCPU-minutes."]}}